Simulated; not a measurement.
{"formula": "Fe3C", "space_group": "Pnma", "property": "relaxed structure and ground state", "method": {"name": "AM05", "program": "VASP 6.6.1", "in_general": "The crystal is relaxed with density functional theory in VASP, a plane-wave PAW code, using AM05, a GGA functional, with spin. DFT starts from a learned potential's guess (PET-MAD or PET-OMat) where that lies near the starting structure, and from the starting structure too where the guess goes far. A few collinear magnetic orders are tried wherever a moment survives, and the relaxation keeps the starting symmetry unless such an order lowers it. All this is at 0 K, for perfectly ordered crystals, without zero-point energy, spin–orbit coupling, a Hubbard U or long-range dispersion forces. VASP gives the energies, forces and stresses, and our own optimiser moves the atoms and the cell, with the stress corrected for the finite cutoff."}, "structure": {"cell": {"a": 4.928, "b": 6.668, "c": 4.357}, "sites": [["Fe", "4c", 0.0367, 0.25, 0.1608], ["Fe", "8d", 0.1794, 0.068, 0.6676], ["C", "4c", 0.3811, 0.25, 0.9324]], "relaxed_in": "AM05", "starting_structure": "a measured one from the Crystallography Open Database", "before_relaxation": {"space_group": "Pnma", "cell": {"a": 5.092, "b": 6.741, "c": 4.527}, "sites": [["Fe", "4c", 0.0388, 0.25, 0.1578], ["Fe", "8d", 0.1834, 0.0689, 0.6656], ["C", "4c", 0.3764, 0.25, 0.9426]]}}, "values": {"volume_Å3_per_atom": 8.95, "density_g_per_cm3": 8.33, "band_gap_eV": 0.0, "magnetic_order": "ferromagnetic", "net_spin_moment_μB_per_formula_unit": 4.82, "largest_atomic_spin_moment_μB": 1.7}, "measured": ["Measured at an unlisted temperature: a = 5.092 Å, b = 6.741 Å and c = 4.527 Å (Fruchart et al., Journal of Solid State Chemistry, 1984; COD 1008725). The relaxed volume is 7.9% smaller. In the measured cell, the relaxed fractional coordinates put every atom within 0.06 Å of its measured place."], "notes_on_the_results": {"notes": ["Relaxed Fe₃C: space group Pnma, 16 atoms in the primitive cell, 8.95 Å³ per atom, 8.33 g/cm³", "Neighbours: Fe1 has 2 C at 1.93 and 1.97 Å (144° apart) and 12 Fe at 2.49 to 2.62 Å. Fe2 has 3 C (1 at 1.95, 1 at 1.96 and 1 at 2.37 Å, the nearest two 97° apart) and 11 Fe at 2.43 to 2.62 Å. C has 8 Fe (6 at 1.93 to 1.97 and 2 at 2.37 Å).", "Elemental C couldn't be calculated in AM05, so there is no formation energy.", "Magnetism: ferromagnetic, with a net moment of 4.82 μB per formula unit (μ₀M = 1.569 T). The moments within atomic spheres, whose radii are about 0.4 of each atom's shortest bond and so grow with it, are Fe1 1.70, Fe2 1.49, C −0.10 μB.", "This is the lowest state found from 16 collinear starts. On the structure relaxed from parallel spins, rougher runs with fewer k-points give the states these energies in meV per Fe, by the share of pairs that are opposed: parallel, 0; none of Fe2–Fe2 at 2.43 Å, all at 2.46 Å and all of Fe1–Fe2 at 2.49 Å (0.8 to 1.3 μB on Fe), +47; none of Fe2–Fe2 at 2.43 Å, none at 2.46 Å and all of Fe1–Fe2 at 2.49 Å (0.9 to 1.2 μB on Fe), +57; all of Fe2–Fe2 at 2.43 Å, half at 2.46 Å and all of Fe1–Fe2 at 2.49 Å (0.5 to 1.2 μB on Fe), +61. With each relaxed and with the full k-points, the best other state lies 34 meV per Fe higher. The list leaves out further states, from +63 up.", "Band gap (AM05): none, so it is a metal. The density of states at the Fermi level, averaged over about 0.1 eV, is 0.88 per eV per atom. Its spin polarisation is 12%, in favour of the minority spin."]}, "run_times": {"this_calculation": ["VASP, AM05 single point, 20 runs: from 52 s (16 atoms, 36 k-points, spin-polarised, light settings) to 49 min (32 atoms, 100 k-points, spin-polarised, light settings) on 32 vCPUs, summing to 2.7 h.", "The learned potential PET-OMat, finite-difference Hessian to precondition DFT's relaxation, 2 runs (16 atoms): 10 s each on 4 vCPUs (AMD EPYC).", "VASP, AM05 relaxation, 2 runs (16 atoms, 144 k-points, spin-polarised): 14 min (4 steps) and 17 min (5 steps) on 32 vCPUs (AMD EPYC).", "VASP, AM05 single point with band energies (16 atoms, 320 k-points, bands at 165 k-points, spin-polarised): 17 min on 32 vCPUs (AMD EPYC).", "Together these used 113 vCPU-hours."]}}